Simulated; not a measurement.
{"material": "Hf0.5Zr0.5O2 with Ga on 12.5% of the cation sites and compensating vacancies on 3.12% of the O sites, as a (001) film at +2% biaxial strain", "series": ["Hf0.5Zr0.5O2 with 2n Ga on cation sites and n anion vacancies, in a cell of 32 formula units, as a (001) film at +2% strain: the number n changes", "Hf0.5Zr0.5O2 with 4 X on cation sites and 2 anion vacancies, in a cell of 32 formula units, as a (001) film at +2% strain: the element X changes", "Hf0.5Zr0.5O2 with 4 Ga on cation sites and 2 anion vacancies, in a cell of 32 formula units, as a (001) film: the strain changes", "Fluorite oxides with 4 Ga on cation sites and 2 anion vacancies, in a cell of 32 formula units, as a (001) film at +2% strain: the host changes"], "method": "Plane-wave PAW DFT in our DFT code, with static nuclei, in a neutral periodic cell of 32 formula units, Hf14Zr14Ga4O62. Structures were searched with the learned potential PET-MAD, which also proposed the steps, and relaxed on r²SCAN+rVV10's forces at the k-point (¼, ¼, ¼). Values in r²SCAN, PBEsol and LDA are each relaxed again in that functional, on its own lattice, and HSE06's are single points on the r²SCAN+rVV10 structures. Energies, gaps and charges are taken on four k-points that include Γ, after a search for lower electronic states, which also tries spin in the main method, and in the others if the gap is narrow. A gap is between the last filled and the first empty level there, a defect's included. The smooth cutoff is centred at 570 eV, or 510 eV in HSE06. The film is a bulk cell with no surfaces, whose plane is held at this strain from the same composition's stress-free polar phase (positive is tensile). It can stretch and shear out of that plane. The polar phase's long axis is a, its polar and spacer layers alternate along b, and its polar axis is c. Space groups are those of the pure oxides. The starting state was tested for a plateau by relaxing its atoms further, towards 0.001 eV/Å, and then its cell if they moved, and any fall of over 0.5 meV per formula unit was kept. The reversed states and any minimum on a route weren't tested so. The cations are in one fixed quasi-random arrangement. Coordinations are Hoppe's effective ones, with their weighted bond lengths. The dopants' and vacancies' sites aren't searched again in the reversed state, so it can differ in energy. Uniform reversal is a climbing elastic band on which the rows of anions along c are held in step, as is the ions' net shift along a and b. The atoms are otherwise free. A barrier is its top over the starting state. That top wasn't tested for a second unstable direction, so a lower way may lie beside it. The polarisation is half the charge that a reversal moves along c, by Berry phases. Those phases, and the images' and the reversed state's energies, are at (¼, ¼, ¼). The steepest slope is the field along c at which the band's own path would run downhill throughout. Nothing is relaxed in a field, so it only estimates the intrinsic coercive field. Real films switch by nuclei and moving walls, at lower fields. The free path holds no atoms, and its barrier depends on the cell's size. It was searched with PET-MAD, on which its way between the saddles rests. The other methods have only the saddle that is highest in the main one.", "known_errors": ["The checks against measurements give mean differences, for r²SCAN+rVV10 unless another method is named. Our marks were set beforehand. A value's is in brackets, and changes between compositions or stresses have to be within 50% of their size, with 80% going the right way.", "The polarisation by the tetragonal route, against spontaneous ones inferred from Y-doped HfO2 films: 12% off on 3 values (mark 20%). This met our marks.", "That polarisation, against √3 times the remanent one of (111) HfO2 films with Ce, Y or Zr: 2.1 times as large on 5 values (mark 20%); the changes are 46% off; 2 of 2 go the right way. This missed our marks. A remanent value counts only the part of a film that is polar and switches.", "The steepest slope of a uniform reversal's energy against its polarisation, on the route where it's least, against the coercive fields along c of (111) HfO2 films with Ce, Y or Zr: 7.7 times as large on 5 values (mark 50%). This missed our marks. Films switch by nuclei and moving walls.", "Barriers have no measured values. Other dopants weren't checked, nor the effects of vacancies or strain.", "VASP's r²SCAN+rVV10 differs by 4% on 22 barriers (of 74 meV per formula unit on average).", "In undoped crystals, on 24 barriers (of 106 meV per formula unit on average), the differences from the RPA are 5% for r²SCAN+rVV10, 7% for r²SCAN, 5% for PBEsol, 9% for LDA and 12% for HSE06.", "The free path is searched twice, the second time harder, and the lower sound one is kept. ", "Our DFT code warns that the Berry phases' mesh is coarse, but 2×2×4 k-points changed 15 polarisations by 0.3% at most.", "Another quasi-random arrangement of the dopants changed 48 uniform barriers by 11% on average, and 37 meV per formula unit at most."], "doubts": ["Some of these results are doubtful; see the notes after them."], "starting_state": {"r²SCAN+rVV10": {"a_b_c_A": [5.356, 5.115, 5.005], "angles_deg": [89.2, 88.7, 90.0], "volume_per_cation_site_A3": 34.27, "by_element": {"Ga": {"coordination": 5.0, "bond_A": 1.964, "bader_charge_e": 2.0}, "Hf": {"coordination": 6.1, "bond_A": 2.119, "bader_charge_e": 2.72}, "Zr": {"coordination": 6.2, "bond_A": 2.136, "bader_charge_e": 2.69}, "O": {"coordination": 3.1, "bond_A": 2.106, "bader_charge_e": -1.35}}, "mean_anion_shifts_from_fluorite_A": {"tetragonal_along_a": 0.409, "polar_along_c": 0.173, "antipolar_along_c": 0.229}, "mean_stress_in_the_plane_GPa": 6.8}, "gap_eV": {"r²SCAN+rVV10": 4.25, "HSE06": 5.39}}, "uniform_reversal": {"by the tetragonal structure": {"motion": "The threefold oxygens go back through their fluorite sites, and the same layers end polar.", "no_band_to_a_reversed_state": "In r²SCAN+rVV10 the reversed state relaxed to a structure nearer to the tetragonal phase. It ended 0.34 Å rms from the pure tetragonal phase, with 2 atoms over 0.7 Å from its sites, and 16% of the way to the monoclinic phase.", "HSE06_along_the_band": {"about": "The r²SCAN+rVV10 top is image 4, where the start is 0. HSE06 was run on each inner image whose r²SCAN+rVV10 energy over the start is positive and exceeds 80% of HSE06's at that top, and its highest counts as its top. Its own path wasn't relaxed.", "energy_by_image_meV_per_formula_unit": {"1": -1.8, "2": -2.0, "3": -3.2, "4": -3.2, "5": -8.1, "6": -11.8, "8": -9.6}}, "r²SCAN+rVV10": {"tetragonal_minimum": "a distorted one, in which only 33% of the Hf and Zr that could have eight bonds keep them", "anions'_mean_travel_against_the_cations_A": 0.175, "effective_charge_of_an_anion_over_that_travel_e": -1.89, "images": {"charge_switched_uC_per_cm2": [0.0, 4.2, 10.3, 17.1, 17.1, 19.9, 22.5, 29.2, 28.7, 29.1, 30.0], "energy_meV_per_formula_unit": [0.0, 1.4, 5.1, 7.4, 7.4, 5.0, 2.5, -2.1, 0.9, -8.7, -13.3], "largest_force_left_eV_per_A": 0.08}}, "top": {"r²SCAN+rVV10": {"a_b_c_A": [5.356, 5.115, 5.047], "angles_deg": [89.6, 85.4, 90.0], "volume_per_cation_site_A3": 34.46, "by_element": {"Ga": {"coordination": 4.9, "bond_A": 1.951, "bader_charge_e": 2.0}, "Hf": {"coordination": 5.8, "bond_A": 2.1, "bader_charge_e": 2.72}, "Zr": {"coordination": 6.1, "bond_A": 2.119, "bader_charge_e": 2.69}, "O": {"coordination": 3.0, "bond_A": 2.088, "bader_charge_e": -1.35}}, "mean_anion_shifts_from_fluorite_A": {"tetragonal_along_a": 0.41, "polar_along_c": 0.073, "antipolar_along_c": 0.195}, "mean_stress_in_the_plane_GPa": 4.1}, "gap_eV": {"r²SCAN+rVV10": 4.36, "HSE06": 5.5}}}, "with the layers changing roles": {"motion": "The spacer layers turn polar as the polar ones turn into spacers. Halfway is the Pbcn structure, or the tetragonal one where the antipolar shift vanishes.", "no_band_to_a_reversed_state": "In r²SCAN+rVV10 the reversed state relaxed to a structure nearer to the tetragonal phase. It ended 0.36 Å rms from the pure tetragonal phase, with 2 atoms over 0.7 Å from its sites, and 29% of the way to the monoclinic phase."}, "across the cation planes": {"motion": "The threefold oxygens go on through a plane of cations, by the Pbcm structure. That moves charge the opposite way to the other two routes.", "barrier_meV_per_formula_unit": {"r²SCAN+rVV10": 172.5, "LDA": 154.1, "HSE06": 204.0}, "polarisation_uC_per_cm2": {"r²SCAN+rVV10": 79.2, "LDA": 76.7}, "steepest_slope_as_a_field_there_and_back_MV_per_cm": {"r²SCAN+rVV10": [21.4, 16.5], "LDA": [20.5, 15.7]}, "reversed_state's_energy_meV_per_formula_unit": {"r²SCAN+rVV10": 16.5, "LDA": 17.0}, "r²SCAN+rVV10": {"anions'_mean_travel_against_the_cations_A": 0.853, "effective_charge_of_an_anion_over_that_travel_e": -2.05, "images": {"charge_switched_uC_per_cm2": [0.0, 7.1, 16.1, 27.0, 39.2, 52.7, 66.7, 80.7, 98.6, 114.3, 128.3, 140.1, 150.6, 158.4], "energy_meV_per_formula_unit": [0.0, 8.4, 38.0, 86.3, 118.6, 146.7, 165.8, 172.4, 158.2, 123.5, 89.8, 57.7, 25.1, 16.5], "largest_force_left_eV_per_A": 0.04}}, "top": {"r²SCAN+rVV10": {"a_b_c_A": [5.356, 5.115, 4.884], "angles_deg": [90.3, 90.9, 90.0], "volume_per_cation_site_A3": 33.45, "by_element": {"Ga": {"coordination": 4.6, "bond_A": 1.952, "bader_charge_e": 1.96}, "Hf": {"coordination": 6.6, "bond_A": 2.155, "bader_charge_e": 2.72}, "Zr": {"coordination": 6.1, "bond_A": 2.141, "bader_charge_e": 2.67}, "O": {"coordination": 3.1, "bond_A": 2.111, "bader_charge_e": -1.34}}, "mean_anion_shifts_from_fluorite_A": {"tetragonal_along_a": 0.384, "polar_along_c": 0.593, "antipolar_along_c": 0.583}, "mean_stress_in_the_plane_GPa": 9.6}, "gap_eV": {"r²SCAN+rVV10": 3.69, "HSE06": 4.82}}}}, "lowest_free_path_found": {"search": "PET-MAD relaxed 2 paths, towards 1 reversed state. The one that was kept, by its r²SCAN+rVV10 top, began as the route across the cation planes, taken by single rows of oxygen. It has 11 high summits in PET-MAD, of which r²SCAN+rVV10 refined 1.", "barrier_meV_per_formula_unit": {"r²SCAN+rVV10": 67.5, "LDA": 57.2, "HSE06": 61.3}, "r²SCAN+rVV10": {"barrier_eV_per_cell": 2.16, "barrier_over_the_lowest_uniform_one": 0.39, "rows_of_oxygen_at_the_top": {"under a fifth of the way": 3, "on their way": 5, "over four fifths of the way": 0}}, "top": {"r²SCAN+rVV10": {"a_b_c_A": [5.356, 5.115, 5.092], "angles_deg": [82.2, 89.8, 90.0], "volume_per_cation_site_A3": 34.55, "by_element": {"Ga": {"coordination": 4.8, "bond_A": 1.964, "bader_charge_e": 2.0}, "Hf": {"coordination": 6.4, "bond_A": 2.13, "bader_charge_e": 2.72}, "Zr": {"coordination": 6.4, "bond_A": 2.14, "bader_charge_e": 2.67}, "O": {"coordination": 3.2, "bond_A": 2.114, "bader_charge_e": -1.35}}, "mean_anion_shifts_from_fluorite_A": {"tetragonal_along_a": 0.338, "polar_along_c": 0.436, "antipolar_along_c": 0.447}, "mean_stress_in_the_plane_GPa": 6.7}, "gap_eV": {"r²SCAN+rVV10": 4.31, "HSE06": 5.43}}}, "changes": {"from": "Hf0.5Zr0.5O2 with Ga on 12.5% of the cation sites and compensating vacancies on 3.12% of the O sites, as a (001) film at 0% biaxial strain", "the barrier to uniform reversal across the cation planes, in meV per formula unit": {"r²SCAN+rVV10": 25.1, "LDA": 16.6, "HSE06": 29.7, "methods_agree_on_the_sign": "yes among these, but the polar phase isn't kept in r²SCAN and PBEsol", "note": "The other case's record lists a doubt on this."}, "the barrier on the lowest free path found, in meV per formula unit": {"r²SCAN+rVV10": -0.1, "LDA": -1.5, "HSE06": -14.5, "methods_agree_on_the_sign": "too close to tell among these, but the polar phase isn't kept in r²SCAN and PBEsol", "note": "The other case's record lists a doubt on this."}, "the polarisation that reverses across the cation planes, in μC/cm²": {"r²SCAN+rVV10": 2.9, "LDA": 1.1, "methods_agree_on_the_sign": "yes among these, but the polar phase isn't kept in r²SCAN and PBEsol", "note": "The other case's record lists a doubt on this."}}, "r²SCAN+rVV10_structure_at_the_top_across_the_cation_planes": {"cell_A": [[10.713, 0.0, 0.0], [0.0, 10.23, 0.0], [-0.161, -0.059, 9.766]], "fractional_positions": {"Ga": "0.9889 0.0287 0.9662; 0.2239 0.4854 0.2873; 0.5286 0.4850 0.4117; 0.5136 0.7346 0.7015", "Hf": "0.0191 0.0030 0.4728; 0.9797 0.2422 0.7154; 0.0084 0.5076 0.4772; 0.9879 0.7367 0.2268; 0.2690 0.2451 0.4772; 0.2684 0.7421 0.4575; 0.4773 0.2446 0.2161; 0.4850 0.2507 0.7134; 0.5169 0.5138 0.9719; 0.4917 0.7440 0.2386; 0.7287 0.0061 0.7224; 0.7654 0.2486 0.9698; 0.7635 0.2330 0.4716; 0.7712 0.7501 0.9713", "Zr": "0.9848 0.2356 0.2178; 0.0166 0.5115 0.9676; 0.9845 0.7464 0.7188; 0.2321 0.0102 0.2371; 0.2349 0.0193 0.7266; 0.2594 0.2435 0.9817; 0.2326 0.5157 0.7155; 0.2613 0.7164 0.9840; 0.5102 0.0200 0.9635; 0.5131 0.0139 0.4741; 0.7328 0.0120 0.2047; 0.7413 0.5113 0.2120; 0.7285 0.5128 0.7305; 0.7615 0.7342 0.4797", "O": "0.1160 0.1194 0.0898; 0.1258 0.1527 0.3474; 0.1250 0.1527 0.5938; 0.1211 0.1381 0.8442; 0.0556 0.4173 0.2481; 0.1942 0.4292 0.4811; 0.0527 0.4256 0.7199; 0.1872 0.4179 0.9564; 0.1188 0.6478 0.1012; 0.1256 0.6414 0.3514; 0.1191 0.6493 0.5955; 0.1225 0.6496 0.8468; 0.0583 0.9172 0.2619; 0.2073 0.9273 0.4765; 0.0728 0.9179 0.6942; 0.2988 0.8887 0.8913; 0.3690 0.0968 0.0989; 0.3757 0.1078 0.3489; 0.3760 0.0999 0.5987; 0.3755 0.1320 0.8470; 0.2969 0.3256 0.2345; 0.4511 0.3284 0.4698; 0.3082 0.3317 0.6937; 0.4346 0.3330 0.0049; 0.4074 0.6393 0.0889; 0.3763 0.5864 0.3521; 0.3567 0.6794 0.6288; 0.3613 0.5837 0.8579; 0.3014 0.8249 0.2256; 0.4503 0.8305 0.4409; 0.6179 0.1560 0.0926; 0.6238 0.1369 0.3446; 0.6249 0.1507 0.6000; 0.6190 0.1497 0.8469; 0.5568 0.4271 0.2143; 0.6929 0.4141 0.4462; 0.5529 0.4254 0.7552; 0.6987 0.4331 0.9707; 0.6389 0.6539 0.0940; 0.6298 0.6439 0.3440; 0.6253 0.6378 0.5938; 0.6174 0.6611 0.8469; 0.5519 0.9206 0.1863; 0.6864 0.9175 0.5069; 0.5386 0.9149 0.7411; 0.6888 0.9300 0.9699; 0.8683 0.1025 0.0912; 0.8739 0.1024 0.3456; 0.8736 0.0940 0.5980; 0.8689 0.1068 0.8438; 0.8077 0.3236 0.2007; 0.9375 0.3234 0.4913; 0.8006 0.3269 0.7277; 0.9472 0.3242 0.9730; 0.8812 0.6085 0.0932; 0.8775 0.6037 0.3450; 0.8700 0.5979 0.5974; 0.8730 0.6081 0.8473; 0.8099 0.8319 0.2069; 0.9374 0.8239 0.4844; 0.8042 0.8265 0.7355; 0.9604 0.8488 0.9637"}}, "notes_on_the_results": {"doubts": ["The cell that is listed as the polar phase is strongly distorted, and lies 28% of the way to the tetragonal phase. The other energies count from it.", "In r²SCAN, the polar phase relaxed to a structure nearer to the monoclinic phase. It ended 0.27 Å rms from the pure monoclinic phase, with 2 atoms over 0.7 Å from its sites, and 33% of the way to the Pbcn phase.", "In PBEsol, the polar phase distorted past our own limits for counting it as that phase, or changed its variant. It ended 0.35 Å rms from the pure polar phase, with 7 atoms over 0.7 Å from its sites, and 37% of the way to the monoclinic phase.", "On the route by the tetragonal structure none of HSE06's inner points lies above the start, so it's given no barrier.", "In r²SCAN+rVV10 the band by the tetragonal structure turns sharply at its highest image, which thus wasn't climbing when the band ended. So that barrier is only that image's height, and may be no saddle's.", "On the route across the cation planes, in r²SCAN+rVV10 and LDA, an atom ends on another site than its own, as when it fills a vacancy. That hop is part of the route's energies and of the charge that it moves."]}, "run_times": ["tighter r²SCAN+rVV10 relaxations of the phases in our DFT code, 6 runs (94 atoms): 61 to 101 s each on 8 vCPUs (AMD EPYC, AMD EPYC 9755).", "one route's r²SCAN+rVV10 relaxations and elastic bands in our DFT code, with starts and steps from PET-MAD, 4 runs (94 atoms): 334 to 2,311 s each on 8 vCPUs (AMD EPYC 9755).", "a search for paths with PET-MAD, and its r²SCAN+rVV10 saddles in our DFT code, 2 runs (94 atoms): 793 to 1,117 s each on 16 vCPUs (AMD EPYC 9755).", "r²SCAN+rVV10 single points in our DFT code, with a search for lower electronic states and Bader charges (94 atoms): 1,983 s on 8 vCPUs (AMD EPYC 9755).", "the phases, bands and saddle relaxed again in r²SCAN, in our DFT code, with steps from PET-MAD (94 atoms): 506 s on 8 vCPUs (AMD EPYC 9755).", "tighter r²SCAN relaxations of the phases in our DFT code (94 atoms): 282 s on 8 vCPUs (AMD EPYC 9755).", "r²SCAN single points in our DFT code, with a search for lower electronic states (94 atoms): 488 s on 8 vCPUs (AMD EPYC 9755).", "the phases, bands and saddle relaxed again in PBEsol, in our DFT code, with steps from PET-MAD (94 atoms): 297 s on 8 vCPUs (AMD EPYC 9755).", "tighter PBEsol relaxations of the phases in our DFT code (94 atoms): 169 s on 8 vCPUs (AMD EPYC 9755).", "PBEsol single points in our DFT code, with a search for lower electronic states (94 atoms): 96 s on 8 vCPUs (AMD EPYC 9755).", "the phases, bands and saddle relaxed again in LDA, in our DFT code, with steps from PET-MAD (94 atoms): 973 s on 8 vCPUs (AMD EPYC 9755).", "tighter LDA relaxations of the phases in our DFT code (94 atoms): 265 s on 8 vCPUs (AMD EPYC 9755).", "LDA single points in our DFT code, with a search for lower electronic states (94 atoms): 143 s on 8 vCPUs (AMD EPYC 9755).", "HSE06 single points in our DFT code, with a search for lower electronic states, 2 runs (94 atoms): 65 to 70 s each on one H100.", "r²SCAN+rVV10 single points in our DFT code, with a search for lower electronic states and Berry phases (94 atoms): 1,869 s on 8 vCPUs (AMD EPYC 9755).", "LDA single points in our DFT code, with a search for lower electronic states and Berry phases (94 atoms): 251 s on 8 vCPUs (AMD EPYC 9755)."]}